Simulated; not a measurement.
{"formula": "PtGeF6", "space_group": "C2/m", "property": "electronic permittivity and Born charges", "method": {"name": "HSE06 perturbation theory, with the ions held, on the structure from r²SCAN+rVV10", "program": "dft", "known_error": "In our tests of HSE06 on 19 crystals without moments, the electronic permittivity was typically 2% from the measured one, and at worst 35% too low."}, "notes": ["The indices and the reflectance, at normal incidence, hold well below the gap and above the vibrations, and the polarisability is by Clausius and Mossotti's relation. A single permittivity is a mean over directions, and the single index and the reflectance follow from the mean electronic permittivity. The principal indices are listed lowest first, and the birefringence is their spread.", "Tensors have x along a and y in the plane of a and b, and a Born tensor is that of the atom at its site's listed position, with a row for each direction of the field. An element's sites are numbered in the structure's order.", "The structure's stability wasn't tested in HSE06.", "The values leave out spin–orbit coupling.", "The remaining notes are on the crystal's structure and ground state.", "In our tests on compounds of Rh, Ir, Pd, Pt or Au with oxygen or a halogen, the gap in r²SCAN+rVV10 was typically 30 to 50% narrower than HSE06's, which may itself be too wide.", "With spin–orbit coupling a gap in r²SCAN+rVV10 is usually too narrow, so it needn't be nearer the real one than the gap without."], "structure": {"cell": {"a": 8.929, "b": 5.308, "c": 4.56, "beta": 109.4}, "sites": [["Pt", "2a", 0, 0, 0], ["Ge", "2d", 0, 0.5, 0.5], ["F", "4i", 0.335, 0, 0.6142], ["F", "8j", 0.0959, 0.2535, 0.7921]], "relaxed_in": "r²SCAN+rVV10", "starting_structure": "a calculated one from the Alexandria database"}, "values": {"electronic_permittivity": 2.49, "refractive_index": 1.58, "principal_refractive_indices": [1.496, 1.614, 1.624], "birefringence": 0.127, "reflectance_below_the_gap": 0.05, "electronic_polarisability_Å3_per_formula_unit": 8.09, "electronic_permittivity_tensor": [[2.36, 0, -0.17], [0, 2.64, 0], [-0.17, 0, 2.49]], "born_charges_e": [{"site": "Pt", "mean": 1.92, "tensor": [[1.68, 0, -0.79], [0, 2.54, 0], [-1.14, 0, 1.54]]}, {"site": "Ge", "mean": 3.97, "tensor": [[2.83, 0, -0.62], [0, 4.73, 0], [0.38, 0, 4.34]]}, {"site": "F1", "mean": -0.9, "tensor": [[-1.0, 0, 0.13], [0, -0.85, 0], [0.02, 0, -0.86]]}, {"site": "F2", "mean": -1.02, "tensor": [[-0.63, -0.33, 0.29], [-0.28, -1.39, 0.74], [0.18, 0.72, -1.04]]}]}, "ground_state": {"method": "r²SCAN+rVV10", "program": "dft", "energy_above_hull_meV_per_atom": 48, "magnetic_order": "none"}, "notes_on_the_results": {"notes": ["Light that passes straight through the layers has indices of 1.605 and 1.624, which differ by 0.018.", "The remaining notes are on the crystal's structure and ground state.", "The crystal's relaxation began in space group P-1 with 8 atoms in the primitive cell, and ended within 0.03 Å of the higher symmetry of space group C2/m."]}, "run_times": {"this_property": ["HSE06 single point (8 atoms, 48 k-points): 9 s on 16 vCPUs (Intel Xeon).", "HSE06 DFPT permittivity and Born charges with their ground state (8 atoms, 48 k-points, further k-points of its own for the field's response): 51 s on 16 vCPUs (Intel Xeon).", "Together these used 16 vCPU-minutes."]}}